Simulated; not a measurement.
{"formula": "C18H15N3O", "space_group": "P-1", "property": "relaxed structure and formation energy", "method": {"name": "r²SCAN+rVV10", "program": "dft", "known_error": "On molecular and organic crystals with hydrogen in our tests, none with a Hubbard U, it put 14 formation energies 0.1 eV per atom below their measured enthalpies, and made volumes 5% too small, on average. Its competing phases and elements may have used any of our builds. Put on one zero, their energies agreed within 0.13 meV per atom in nine of ten, but about one magnetic run in fifty ended in another state."}, "notes": ["The hull is built from a list of measured and predicted phases of these elements, in the same method. Most of those were relaxed by a learned potential and then loosely by DFT, which in a few left the potential's cell as it was.", "The formation energy leaves out zero-point energy, which matters with so much hydrogen.", "The cohesive energy is relative to free atoms, and not to free molecules.", "An organic compound can lie far above the hull and still keep, since its bonds change only over high barriers.", "The groups are judged by their atoms' distances, and leave out bonds to metals.", "A label such as C1 counts that element's sites, in the structure's order.", "The formation energy is relative to graphite, H₂ molecules, O₂ molecules and N₂ molecules.", "Our list of phases has no other structure of this formula, so none was compared.", "In a crystal of molecules, the gap in r²SCAN+rVV10 was typically 35 to 45% narrower than by G₀W₀ in our tests."], "structure": {"cell": {"a": 7.869, "b": 9.086, "c": 10.497, "alpha": 78.52, "beta": 73.21, "gamma": 64.43}, "sites": [["C", "2i", 0.0105, 0.2419, 0.3327], ["C", "2i", 0.0419, 0.4857, 0.1595], ["C", "2i", 0.0252, 0.5866, 0.7205], ["C", "2i", 0.0555, 0.1258, 0.2289], ["C", "2i", 0.047, 0.9872, 0.6991], ["C", "2i", 0.0397, 0.3429, 0.8276], ["C", "2i", 0.1534, 0.3161, 0.7007], ["C", "2i", 0.1932, 0.9018, 0.5793], ["C", "2i", 0.2461, 0.4986, 0.5081], ["C", "2i", 0.2653, 0.6495, 0.4767], ["C", "2i", 0.319, 0.8292, 0.9903], ["C", "2i", 0.3344, 0.381, 0.4171], ["C", "2i", 0.3662, 0.6928, 0.9282], ["C", "2i", 0.3843, 0.6737, 0.3543], ["C", "2i", 0.394, 0.9346, 0.8961], ["C", "2i", 0.4483, 0.4086, 0.294], ["C", "2i", 0.4761, 0.5545, 0.2644], ["C", "2i", 0.4843, 0.8593, 0.7794], ["H", "2i", 0.0049, 0.804, 0.8564], ["H", "2i", 0.0188, 0.2489, 0.9034], ["H", "2i", 0.0501, 0.8927, 0.3363], ["H", "2i", 0.1255, 0.1931, 0.3879], ["H", "2i", 0.1225, 0.0089, 0.7609], ["H", "2i", 0.1387, 0.4222, 0.073], ["H", "2i", 0.2113, 0.0621, 0.1934], ["H", "2i", 0.2462, 0.2043, 0.6534], ["H", "2i", 0.2404, 0.8483, 0.0925], ["H", "2i", 0.3168, 0.2666, 0.445], ["H", "2i", 0.3384, 0.5845, 0.9667], ["H", "2i", 0.3812, 0.0535, 0.911], ["H", "2i", 0.4071, 0.7861, 0.3309], ["H", "2i", 0.4323, 0.4216, 0.829], ["H", "2i", 0.4498, 0.0963, 0.3164], ["O", "2i", 0.3143, 0.9477, 0.5017], ["N", "2i", 0.1426, 0.4662, 0.6353], ["N", "2i", 0.1654, 0.7653, 0.5715], ["N", "2i", 0.4672, 0.7108, 0.7988]], "relaxed_in": "r²SCAN+rVV10", "before_relaxation": {"source": "a measured one from the Crystallography Open Database", "space_group": "P-1", "cell": {"a": 8.057, "b": 9.148, "c": 10.828, "alpha": 79.93, "beta": 71.86, "gamma": 66.78}, "sites": [["C", "2i", 0.0006, 0.2505, 0.3326], ["C", "2i", 0.0287, 0.4869, 0.1645], ["C", "2i", 0.0365, 0.5832, 0.7193], ["C", "2i", 0.0423, 0.1325, 0.2328], ["C", "2i", 0.0499, 0.9825, 0.6909], ["C", "2i", 0.0528, 0.3482, 0.8235], ["C", "2i", 0.1645, 0.3202, 0.7012], ["C", "2i", 0.1936, 0.899, 0.574], ["C", "2i", 0.2542, 0.4953, 0.5084], ["C", "2i", 0.268, 0.6451, 0.4753], ["C", "2i", 0.3275, 0.829, 0.9817], ["C", "2i", 0.3413, 0.3785, 0.4196], ["C", "2i", 0.3738, 0.694, 0.9228], ["C", "2i", 0.378, 0.6713, 0.3531], ["C", "2i", 0.395, 0.9329, 0.8903], ["C", "2i", 0.4468, 0.4081, 0.2966], ["C", "2i", 0.467, 0.5541, 0.2652], ["C", "2i", 0.481, 0.8594, 0.7765], ["H", "2i", 0.0108, 0.8138, 0.8392], ["H", "2i", 0.0333, 0.2711, 0.8887], ["H", "2i", 0.0421, 0.921, 0.3358], ["H", "2i", 0.1044, 0.2156, 0.373], ["H", "2i", 0.1095, 0.0109, 0.7435], ["H", "2i", 0.112, 0.435, 0.0905], ["H", "2i", 0.1763, 0.0779, 0.1991], ["H", "2i", 0.2357, 0.2206, 0.6676], ["H", "2i", 0.2619, 0.8485, 0.0682], ["H", "2i", 0.329, 0.2797, 0.4424], ["H", "2i", 0.3455, 0.6047, 0.9621], ["H", "2i", 0.3835, 0.0343, 0.9044], ["H", "2i", 0.3919, 0.7694, 0.3301], ["H", "2i", 0.4586, 0.4265, 0.816], ["H", "2i", 0.4617, 0.0976, 0.3014], ["O", "2i", 0.3103, 0.9461, 0.4956], ["N", "2i", 0.1542, 0.464, 0.6357], ["N", "2i", 0.1693, 0.7612, 0.5691], ["N", "2i", 0.4693, 0.7115, 0.7955]]}}, "values": {"formation_energy_eV_per_atom": -0.046, "energy_above_hull_meV_per_atom": 195, "cohesive_energy_eV_per_atom": 5.21, "band_gap_eV": 3.06, "gap_is_direct": false, "least_direct_gap_eV": 3.12, "density_g_per_cm3": 1.49, "volume_Å3_per_atom": 8.73, "magnetic_order": "none", "covalent_groups_of_non_metals_per_formula_unit": {"C18H15N3O": 1}, "dimensions_of_bonding": 0, "is_polar": false, "nearest_neighbours_Å": {"C–H": 1.08, "C–O": 1.23, "C–C": 1.37, "C–N": 1.37}, "neighbours": {"C1": "1 H at 1.10 Å, 1 N at 1.48 Å and 2 C at 1.48 and 1.53 Å", "C2, C6, C11, C12, C14, C15 and C17": "1 H at 1.08 Å and 2 C at 1.37 to 1.42 Å (C–C–C 107 to 121°)", "C3, C9, C10 and C16": "2 C at 1.37 to 1.48 Å and 1 N at 1.38 to 1.41 Å", "C4 and C5": "2 H at 1.09 Å (107 to 108° apart) and 2 C at 1.51 to 1.53 Å (C–C–C 104 to 106°)", "C7, C13 and C18": "1 H at 1.08 Å, 1 C at 1.37 Å and 1 N at 1.38 Å (C–C–N 108°)", "C8": "1 O at 1.23 Å, 1 N at 1.37 Å and 1 C at 1.51 Å", "H1, H2, H3, H4, H5, H6, H7, H8, H9, H10, H11, H12, H13, H14 and H15": "1 C at 1.08 to 1.10 Å", "O": "1 C at 1.23 Å", "N1 and N3": "3 C at 1.38 to 1.41 Å", "N2": "3 C (1 at 1.37, 1 at 1.40 and 1 at 1.48 Å)"}, "lowest_mixture_of_other_formulas": [{"formula": "C", "share_of_atoms": 0.46}, {"formula": "NH3", "space_group": "P2_13", "share_of_atoms": 0.216, "formation_energy_eV_per_atom": -0.365, "structure_is_from": "the Materials Project"}, {"formula": "NH3·H2O", "space_group": "Pbca", "share_of_atoms": 0.189, "formation_energy_eV_per_atom": -0.675}, {"formula": "CH4", "space_group": "I-43m", "share_of_atoms": 0.135, "formation_energy_eV_per_atom": -0.258, "structure_is_from": "the Materials Project"}], "energy_above_that_mixture_meV_per_atom": 195}, "measured": ["Measured at an unlisted temperature: a = 8.057 Å, b = 9.148 Å, c = 10.828 Å, α = 79.93°, β = 71.86° and γ = 66.78° (Patil et al., RSC Adv., 2016; COD 7224719). The relaxed volume is 7.2% smaller. In the measured cell, the relaxed fractional coordinates put every atom but H within 0.13 Å of its measured place, and every H within 0.28 Å. A measured place of H is often rough, above all where it was found with X-rays, which hardly see H and put it too near the atom that it is bonded to."], "notes_on_the_results": {"notes": ["DFT reaches this structure both by itself and after a learned potential has taken the relaxation's first steps. No distortion of lower symmetry was looked for, except any that an order of spins or orbitals brings, so the crystal may be unstable against one.", "Its volume ends 7% smaller than in the measured structure from which it began. The calculation leaves out thermal and zero-point expansion.", "The strongest bonds, judged by their lengths, form separate C₁₈H₁₅ON₃ groups, and the shortest contact between those is H–H at 2.15 Å. Between atoms other than H it is C–O at 3.24 Å.", "No moments survive from a start with parallel spins.", "The band gap is indirect, from the zone-boundary point k = (0.5, 0.5, 0) to a point near k = (−0.28, 0.22, 0.28). The least direct gap lies at the zone-boundary point k = (0.5, 0.5, 0). Here k is in the reciprocal axes of the conventional cell."]}, "run_times": {"relaxation_and_ground_state": ["The learned potential PET-MAD, first guess at the structure, which DFT may not use (74 atoms): 34 s on 4 vCPUs (Intel Xeon).", "r²SCAN+rVV10 single point, 2 runs (74 atoms, 18 k-points, spin-polarised): 21 to 26 s each on 16 vCPUs (Intel Xeon).", "r²SCAN+rVV10 relaxation, 5 runs (74 atoms): from 13 s (12 k-points, 2 steps) to 64 s (18 k-points, 14 steps) on 16 vCPUs (Intel Xeon), summing to 3.2 min.", "r²SCAN+rVV10 single point with band energies, 3 runs (74 atoms, 18 k-points): from 22 s (bands at 15 k-points) to 46 s (bands at 96 k-points) on 16 vCPUs (Intel Xeon), summing to 1.9 min.", "Together these used 95 vCPU-minutes."]}}